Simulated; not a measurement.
{"material": "amorphous As₂₉Se₅₃Te₁₈", "nominal_atomic_percent": {"As": 29.0, "Se": 53.0, "Te": 18.0}, "how_its_cells_were_made": "A learned potential (a NEP) cooled 6 melts of about 100 atoms (starting temperature 1200 K) at 0.7 K/ps, under 0.3 GPa, and another, PET-MAD, annealed them. VASP, in r²SCAN+rVV10 without spin, then relaxed each glass's atoms and volume at 0 K. The melts were cooled under a load, which was chosen to bring six trial glasses near their measured densities. So fast a quench leaves more disorder than a real glass has, and the composition may really crystallise or unmix.", "cell": "Number 3 of 6. One cell's values scatter about the glass's.", "atoms_in_the_cell": {"As": 28, "Se": 52, "Te": 18}, "structure": {"method": "A learned potential's quench, last relaxed in r²SCAN+rVV10 by our DFT code.", "cubic_cell_side_angstrom": 14.45, "positions_angstrom": {"As": [[7.74, 0.82, 2.62], [9.59, 13.75, 11.69], [3.31, 8.25, 4.98], [12.42, 9.02, 6.05], [3.45, 8.58, 1.29], [11.04, 12.18, 4.79], [12.59, 3.67, 7.05], [13.57, 11.39, 1.33], [5.38, 5.46, 7.04], [1.73, 1.66, 2.95], [5.33, 8.98, 7.74], [8.32, 8.51, 0.25], [9.8, 1.92, 5.47], [3.91, 1.53, 12.94], [9.25, 7.01, 10.36], [1.19, 2.67, 11.15], [0.16, 8.37, 14.15], [2.93, 5.06, 2.69], [10.77, 0.91, 8.73], [12.81, 0.38, 11.61], [6.04, 2.21, 6.51], [8.9, 9.61, 5.28], [6.85, 14.09, 13.79], [1.0, 10.77, 9.84], [13.43, 5.26, 9.91], [13.1, 0.34, 1.28], [6.56, 3.56, 14.44], [10.68, 5.88, 14.07]], "Se": [[2.2, 12.56, 6.42], [8.63, 0.89, 0.37], [0.33, 13.29, 0.36], [5.21, 10.17, 1.0], [0.83, 3.87, 2.71], [1.54, 1.87, 13.46], [4.29, 2.81, 9.52], [4.25, 3.8, 13.78], [6.3, 7.48, 6.08], [12.98, 5.38, 0.29], [13.02, 0.26, 9.19], [3.94, 13.21, 8.76], [6.84, 1.0, 11.84], [11.34, 4.69, 8.87], [1.3, 8.63, 10.97], [3.5, 7.06, 13.83], [6.19, 6.21, 9.16], [11.65, 12.87, 1.62], [4.31, 3.24, 3.26], [7.72, 6.62, 12.17], [13.92, 0.75, 3.52], [11.24, 0.24, 6.41], [1.21, 0.23, 6.63], [2.11, 4.92, 11.04], [10.06, 1.11, 3.22], [13.47, 3.53, 11.69], [13.56, 8.32, 8.08], [2.58, 1.65, 5.27], [6.27, 1.72, 8.88], [5.47, 10.77, 6.1], [4.77, 0.45, 0.48], [7.37, 4.2, 6.39], [10.65, 1.5, 11.73], [3.01, 8.4, 7.37], [10.39, 7.7, 1.14], [11.76, 12.69, 12.1], [0.51, 12.32, 11.62], [10.95, 5.0, 3.63], [2.46, 6.01, 4.93], [12.91, 10.06, 13.89], [7.16, 12.9, 2.7], [0.25, 4.2, 8.05], [10.26, 8.5, 6.99], [6.69, 5.74, 0.95], [7.78, 0.65, 5.97], [1.78, 10.05, 0.35], [10.59, 10.05, 3.6], [12.73, 11.41, 6.37], [9.03, 11.87, 6.11], [4.05, 11.56, 10.51], [9.45, 13.41, 9.3], [9.01, 6.31, 4.21]], "Te": [[11.49, 7.09, 11.82], [7.65, 3.86, 11.97], [6.17, 12.58, 7.73], [2.96, 12.81, 12.37], [9.12, 10.91, 13.97], [7.02, 4.84, 3.42], [12.8, 5.58, 5.23], [8.89, 9.62, 9.79], [0.97, 11.92, 4.15], [0.91, 9.13, 4.31], [3.78, 8.39, 11.7], [7.4, 10.68, 11.86], [4.88, 4.88, 11.03], [13.87, 7.13, 1.94], [5.09, 13.58, 4.07], [2.97, 12.98, 2.39], [6.93, 9.01, 2.47], [12.9, 10.13, 9.79]]}}, "density": {"method": "The volume that VASP's r²SCAN+rVV10 gave after the learned potential's quench.", "known_error": "It was about 4% under the measured density in 32 chalcogenide glasses and films.", "g_per_cm3": 4.68}, "thermal_conductivity": {"method": "Calculated by the harmonic theory of Allen and Feldman, in r²SCAN+rVV10 without spin, by our plane-wave PAW DFT code. That relaxed the cell's atoms again at its volume, to 0.003 eV/Å, and found its force constants by perturbation theory, at 300 eV and Γ. They were interpolated to 4×4×4 wavevectors, with the long-ranged forces of the Born charges. A mode's diffusivity sums its couplings to the others by the heat flux, and we gave that sum's delta function a Gaussian's standard deviation of 0.35 meV, which is four spacings of the lower half of the modes. The modes have Bose–Einstein statistics, and the structure is frozen at every temperature. Anharmonicity, the long free paths of sound waves, any electrons' heat and a film's interfaces are left out.", "known_error": "It usually reads low, and it failed its check on changes. For about 35 chalcogenide glasses and films at room temperature, it gave a median of about 0.75 of the measured value, and 0.6 to 1.15 for eight in ten. Most bulk selenides read about 0.7, as did Ge₂Sb₂Te₅, the best-measured film, while one laboratory's films and two Te-rich glasses mostly read high. It followed the changes among bulk Ge–Ga–Se glasses, but among like tellurides it did worse than assuming none. Other temperatures are unchecked, and many such glasses soften or crystallise below 600 K.", "at_300_k_w_per_m_k": 0.139, "along_x_y_and_z_at_300_k_w_per_m_k": [0.134, 0.139, 0.142], "by_temperature_w_per_m_k": {"100 K": 0.127, "150 K": 0.134, "200 K": 0.137, "250 K": 0.138, "300 K": 0.139, "400 K": 0.139, "500 K": 0.14, "600 K": 0.14}}, "dielectric_response": {"method": "Perturbation theory in r²SCAN+rVV10 by our DFT code, on one shifted k-point, with the ions' part from the harmonic modes at Γ. One soft mode can dominate that part in a cell.", "known_error": "These weren't checked against measurements, and defect levels in a quenched cell's gap can inflate them. In 99 chalcogenide cells the electronic constant was a median 6% above that of a method in VASP, and the static one 9%.", "electronic_dielectric_constant": 9.71, "static_dielectric_constant": 16.0, "mean_born_charges_e": {"As": 1.82, "Se": -1.15, "Te": 0.51}}, "run_times": ["r²SCAN+rVV10 relaxation, perturbation theory with a field and Allen–Feldman sums in our DFT code (98 atoms): 1,052 s on 16 vCPUs (AMD EPYC)."]}